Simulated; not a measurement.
{"formula": "Ba3Ga3NbSi2O14", "space_group": "P321", "property": "orbital make-up of the electronic states", "method": {"name": "r²SCAN, with Löwdin's projections of the states", "program": "our DFT code", "known_error": "In our tests on 61 crystals, our DFT code and VASP agreed within 0.05 eV on a centre and 1 point on a share nine times in ten, but another choice of orbitals often changes a share by 10 to 60% of itself, and typically moves a centre by 0.1 eV, or by 0.3 for an early metal's d and 0.7 for a metal's p."}, "notes": ["Our DFT code projects the states on free atoms' orbitals, made orthogonal by Löwdin's method, and our own script averages over energy, so counts and shares are approximate.", "A shell's centre is the mean energy of the middle 80% of its filled states, over all its element's atoms, and its marks are the means around their 10% and 90% points. Its count includes its share of the bonds, so a formally empty shell has one too.", "What a shell has below the lowest energy that is counted, as in the 2s bands of N, O and F, is left out, so its count can be short.", "Energies are from the valence-band top, and states are counted down to −12 eV, or −17 for Ba 5p and Ga 4s. A shell may have gaps between its marks, so its centre is a mean and needn't be a level. Weight in a distant band can pull a mark far out, and the centre too.", "The shares of the highest filled and the lowest empty state are means over any states that are degenerate with them. Those within 0.3 eV can differ, since a flatter band nearby can outweigh that state.", "The rest of the states lies in shells that aren't named, such as most elements' outer s, or in no orbital, as between the atoms. Most metals' empty p shells aren't projected on, so their neighbours' counts and shares take in part of that weight.", "The empty d shell of Ba is projected on for the shares, and not for the counts.", "The d shell of Ba is wide enough to take in part of the neighbours' states, so its weight in the filled states can be too high.", "These states are calculated without spin–orbit coupling, which would split Ba 5p.", "The remaining notes are on the crystal's structure and ground state.", "In a wide-gap oxide of Ti, V, Nb, Ta, Mo or W, the gap in r²SCAN is typically 0 to 15% below the measured edge of absorption, by our tests."], "structure": {"cell": {"a": 8.538, "c": 5.199}, "sites": [["Ba", "3e", 0.4304, 0, 0], ["Ga", "3f", 0.7438, 0, 0.5], ["Nb", "1a", 0, 0, 0], ["Si", "2d", "1/3", "2/3", 0.4805], ["O", "2d", "1/3", "2/3", 0.7872], ["O", "6g", 0.1096, 0.8925, 0.7736], ["O", "6g", 0.1758, 0.701, 0.3548]], "relaxed_in": "r²SCAN", "starting_structure": "a calculated one from the Materials Project"}, "values": {"filled_shells": {"Ba 5p": {"electrons_per_atom": 5.9, "centre_eV": -9.86, "lower_mark_eV": -10.0, "upper_mark_eV": -8.6}, "Ga 4s": {"electrons_per_atom": 0.5, "centre_eV": -5.65, "lower_mark_eV": -6.9, "upper_mark_eV": -3.4}, "Ga 4p": {"electrons_per_atom": 0.8, "centre_eV": -3.36, "lower_mark_eV": -5.5, "upper_mark_eV": -1.5}, "Nb 4d": {"electrons_per_atom": 2.5, "centre_eV": -3.12, "lower_mark_eV": -4.7, "upper_mark_eV": -1.7}, "Si 3p": {"electrons_per_atom": 0.9, "centre_eV": -3.6, "lower_mark_eV": -5.7, "upper_mark_eV": -1.8}, "O 2p": {"electrons_per_atom": 5.1, "centre_eV": -1.93, "lower_mark_eV": -4.8, "upper_mark_eV": -0.3}}, "shares_within_0.3_eV_of_the_valence_band_top_percent": {"O 2p": 95, "Ba 5d": 1, "the rest": 3}, "shares_within_0.3_eV_of_the_conduction_band_bottom_percent": {"Nb 4d": 65, "O 2p": 14, "Ga 4s": 8, "Ga 4p": 5, "Ba 5d": 1, "the rest": 6}, "shares_of_the_highest_filled_state_percent": {"O 2p": 97, "Ba 5d": 1, "the rest": 2}, "shares_of_the_lowest_empty_state_percent": {"Nb 4d": 54, "Ga 4s": 13, "O 2p": 9, "Ga 4p": 7, "Ba 5d": 2, "the rest": 15}}, "ground_state": {"method": "r²SCAN", "program": "our DFT code", "energy_above_hull_meV_per_atom": 0, "magnetic_order": "none"}, "notes_on_the_results": {"notes": ["The highest energy at which Ba 5p holds most of the states is −9.68 eV, and the next band begins 2.70 eV above that."]}, "run_times": {"this_property": ["Our DFT code, r²SCAN single point with density of states, 2 runs (23 atoms, 80 k-points, 704-point k-mesh for the density of states): 67 to 76 s each on 16 vCPUs.", "Of these, the runs added for the analysis of the shells used 20 vCPU-minutes.", "Of these, the runs added for the analysis of the band edges used 18 vCPU-minutes."]}}